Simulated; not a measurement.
{"formula": "Cu2CdGeTe2S2", "space_group": "C2", "property": "point defect", "of": {"defect": "N on Te's site"}, "method": {"name": "HSE06 supercell at one k-point, with the atoms held where r²SCAN left them after a search in PBEsol, and corrected for its size", "program": "VASP 6.6.1, with our DFT code for the band gap and the permittivities, and pydefect 0.10.1 for the correction"}, "notes": ["Charges from +1 to −1 were calculated, in a supercell of 48 atoms whose images lie 10.8 Å apart. There, at one mean-value k-point, away from Γ, VASP relaxed eight defect structures with PBEsol, and then, with r²SCAN, the best at each charge that the defect held. A relaxation stops, often at its first step in the second functional, once it is predicted to gain under 4 meV more in the first or 8 meV in the second, and that gain is counted. One that runs out of steps may have up to 50 meV left. The size correction (after Kumagai and Oba) uses a static permittivity of 12.1 to 13.6 by axis, from our DFT code's perturbation theory with r²SCAN. That functional gives this crystal a direct gap of only 0.41 eV, so the permittivity is a rough one, from a coarse k-mesh that avoids the points of high symmetry.", "Only the nearest neighbours are listed, so longer bonds may be left out.", "The remaining notes are on the crystal's structure and ground state.", "r²SCAN puts Cu's and Ag's filled d levels too high, so such a compound's gap is typically 0.6 to 1.1 eV too narrow, and can close."], "caution": "Some of these results are doubtful; see the notes after them.", "structure": {"cell": {"a": 12.505, "b": 5.831, "c": 5.839, "beta": 116.08}, "sites": [["Cu", "4c", 0.2502, 0, 0.3031], ["Cd", "2a", 0, 0.479, 0], ["Ge", "2b", 0, 0.0397, 0.5], ["Te", "4c", 0.142, 0.7794, 0.8721], ["S", "4c", 0.1306, 0.2427, 0.3984]], "relaxed_in": "r²SCAN", "starting_structure": "a calculated one from the Open Quantum Materials Database"}, "values": {"host_band_gap_eV": 1.04, "stable_charges": [0, -1], "transition_levels": [{"charges": "0/-1", "above_valence_band_eV": null, "below_conduction_band_eV": null}]}, "ground_state": {"method": "r²SCAN", "program": "our DFT code", "energy_above_hull_meV_per_atom": 41, "magnetic_order": "none"}, "notes_on_the_results": {"notes": ["VASP then ran HSE06 on two of the defect's structures and on the perfect cell, with the atoms held. Those are the states that were stable in r²SCAN or might become so, and the hybrid hasn't tested any other charge. The valence-band top is the perfect cell's highest level, moved by r²SCAN's step from its k-point to the true top, and the gap of 1.0 eV is HSE06's by our DFT code. These values leave out spin–orbit coupling, which narrows the ground state's gap by 0.05 eV.", "A carrier is widely spread in the hybrid. In so small a cell its exchange with itself and the size correction then make its level too deep, so that isn't settled. In our tests such acceptors came out 0.15 to 0.35 eV deeper than measured.", "As the Fermi level rises through the gap, the defect's charge goes from 0 to −1. (0/−1) isn't settled, and came out 0.06 eV above the valence-band top and 0.99 eV below the conduction-band bottom. No positive state was found to be stable in the gap.", "Counting from the valence-band top, the study from r²SCAN's energies, in the same gap, has (0/−1) shallow, about 0.036 eV from the valence-band top by a hydrogen-like model.", "At a charge of −1, it has 1 Ge at 1.86 Å, 2 Cu at 1.99 Å and 1 Cd at 2.27 Å, where Te had 2 Cu at 2.60 Å, 1 Ge at 2.61 Å and 1 Cd at 2.82 Å, and lies 0.3 Å off the site, and 2 Cu atoms have moved 0.7 to 0.8 Å towards the defect's site. At a charge of 0, with one unpaired electron, it has 1 Ge at 1.86 Å, 2 Cu at 1.98 Å and 1 Cd at 2.28 Å, where Te had 2 Cu at 2.60 Å, 1 Ge at 2.61 Å and 1 Cd at 2.82 Å, and lies 0.3 Å off the site, and 2 Cu atoms have moved 0.8 Å towards the defect's site.", "At a charge of 0 a carrier has a wide orbital, which in so small a cell gains up to 0.11 eV too much by exchange with itself, so it may be bound that much less."], "on_the_method": {"known_error": "Only two deep acceptors' levels were checked, which were 0.06 and 0.13 eV deeper than measured."}}, "run_times": {"this_property": ["Our DFT code, r²SCAN single point (8 atoms, 48 k-points): 9 s on 4 vCPUs (AMD EPYC).", "Our DFT code, HSE06 single point with band energies (8 atoms, 75 k-points, bands at 1 k-point): 76 s on 16 vCPUs (AMD EPYC).", "Our DFT code, r²SCAN single point with band energies (8 atoms, 5×5×5 k-mesh, bands at 4 k-points): 16 s on 4 vCPUs (AMD EPYC).", "Our DFT code, r²SCAN DFPT permittivity and Born charges with their ground state (8 atoms, 48 k-points): 2.9 min on 16 vCPUs (AMD EPYC).", "Our DFT code, r²SCAN DFPT Γ-point phonons with their ground state (8 atoms, 48 k-points): 14 min on 16 vCPUs (AMD EPYC).", "pydefect, finite-size charge corrections, 8 runs: 2 to 3 s each on 4 vCPUs (AMD EPYC), summing to 21 s.", "Its runs, timed or not, include those on the perfect crystal, and the semilocal search for the defect's structures."]}}